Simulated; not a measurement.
{"formula": "ScAl7", "space_group": "Fm-3m", "property": "Bader charges", "method": {"name": "r²SCAN, with Bader's analysis of the density", "program": "our DFT code", "known_error": "In our tests on over 100 crystals, our DFT code's and VASP's mean charges of an element differed by 0.01 e in the median, and by about 0.3 e at most, in perchlorates, where our DFT code's match a calculation with all the electrons."}, "notes": ["Sites are numbered by element in the order of the structure's list, and are given only where an element's atoms differ by 0.05 e or more.", "A Bader charge is not an oxidation state: in a salt it's usually smaller, and in an alloy it also counts how the atoms share the space.", "Our own script averages the atoms' charges, and gives any maximum of the density on a bond between two like atoms of a non-metal or metalloid to those atoms.", "Electrons between the atoms, as in an electride, count as an atom's unless the density has a maximum there."], "structure": {"cell": {"a": 8.113}, "sites": [["Sc", "4a", 0, 0, 0], ["Al", "4b", 0.5, 0.5, 0.5], ["Al", "24d", 0, 0.25, 0.25]], "relaxed_in": "r²SCAN", "starting_structure": "a calculated one from the Alexandria database"}, "values": {"mean_charges_e": {"Sc": 1.26, "Al": -0.18}, "charges_of_unlike_sites_e": {"Al1": -0.01, "Al2": -0.21}, "mean_basin_volumes_Å3": {"Sc": 11.3, "Al": 17.5}}, "ground_state": {"method": "r²SCAN", "program": "our DFT code", "energy_above_hull_meV_per_atom": 58, "magnetic_order": "none"}, "run_times": {"this_property": ["Our DFT code, r²SCAN single point with Bader charges (8 atoms, 9×9×9 k-mesh): 12 s on 4 vCPUs (AMD EPYC)."]}}